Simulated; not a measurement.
{"formula": "Cu2V6O15", "space_group": "P-1", "property": "orbital make-up of the electronic states", "method": {"name": "r²SCAN+U (U = 1 eV on V), with Löwdin's projections of the states", "program": "our DFT code", "known_error": "In our tests on eleven compounds of Cr to Ni, VASP's U, which acts on other orbitals than our DFT code's, gave the d states 1 to 9 points more of the valence edge, in one made the lowest empty state another band's, and moved the d states' centre up by up to 0.4 eV and the anion's p down by up to 0.6 in the five where those were compared, while another choice of orbitals often changes a share by 10 to 60% of itself."}, "notes": ["Our DFT code projects the states on free atoms' orbitals, made orthogonal by Löwdin's method, and our own script averages over energy, so counts and shares are approximate.", "A shell's centre is the mean energy of the middle 80% of its filled states, over all its element's atoms, and its marks are the means around their 10% and 90% points. Its count includes its share of the bonds, so a formally empty shell has one too.", "What a shell has below the lowest energy that is counted, as in the 2s bands of N, O and F, is left out, so its count can be short.", "Energies are from the Fermi level, and states are counted down to −12 eV. A shell may have gaps between its marks, so its centre is a mean and needn't be a level. Weight in a distant band can pull a mark far out, and the centre too.", "The U lowers the filled states of the shell that it acts on and raises the empty ones, so these figures depend on its size.", "Densities of states are of both spins, and are converged to about 5%, except beside narrow peaks and in dips. Those at the Fermi level are averaged over about 0.1 eV, so beside a steep edge they take in its tail.", "The rest of the states lies in shells that aren't named, such as most elements' outer s, or in no orbital, as between the atoms. Most metals' empty p shells aren't projected on, so their neighbours' counts and shares take in part of that weight.", "The remaining notes are on the crystal's structure and ground state.", "r²SCAN binds monovalent Cu in oxides too weakly against divalent Cu and the metal, by about 0.1 eV for each Cu atom in our test against measurement. So it makes Cu₂O unstable against CuO and Cu, though the real one is stable.", "r²SCAN+U can choose the wrong magnetic order, or give one to a crystal that really has none.", "A U can give moments to a compound with one d electron that really has none, as it does the metal SrVO₃, and VO₂, whose ions really pair."], "caution": "The crystal's structure or ground state is in some doubt; see the notes after the results.", "structure": {"cell": {"a": 3.642, "b": 7.798, "c": 10.055, "alpha": 105.78, "beta": 90.5, "gamma": 103.31}, "sites": [["Cu", "2i", 0.4467, 0.0644, 0.352], ["V", "2i", 0.116, 0.2251, 0.1174], ["V", "2i", 0.2843, 0.5745, 0.4064], ["V", "2i", 0.334, 0.6642, 0.0904], ["O", "1a", 0, 0, 0], ["O", "2i", 0.1139, 0.1943, 0.2739], ["O", "2i", 0.1886, 0.3777, 0.9593], ["O", "2i", 0.2433, 0.4837, 0.5722], ["O", "2i", 0.2597, 0.5207, 0.2248], ["O", "2i", 0.3658, 0.7369, 0.9155], ["O", "2i", 0.4009, 0.7991, 0.4659], ["O", "2i", 0.435, 0.8644, 0.2048]], "relaxed_in": "r²SCAN+U (U = 1 eV on V)", "starting_structure": "a calculated one from the Materials Project"}, "values": {"filled_shells": {"Cu 3d": {"electrons_per_atom": 9.5, "centre_eV": -1.42, "lower_mark_eV": -4.1, "upper_mark_eV": -0.7}, "V 3d": {"electrons_per_atom": 2.9, "centre_eV": -4.87, "lower_mark_eV": -6.9, "upper_mark_eV": -0.7}, "O 2p": {"electrons_per_atom": 4.8, "centre_eV": -4.79, "lower_mark_eV": -6.8, "upper_mark_eV": -2.8}}, "states_at_the_fermi_level_per_eV_per_atom": 0.14, "mean_states_per_eV_per_atom_in_ranges_from_the_fermi_level": {"−1.5 to 0 eV": 0.6, "−0.3 to 0 eV": 0.1, "0 to 0.3 eV": 0.1, "0 to 1.5 eV": 0.41}, "shares_at_the_fermi_level_percent": {"V 3d": 75, "O 2p": 20, "Cu 3d": 3, "the rest": 2}, "states_at_the_fermi_level_per_eV_per_atom_of_its_element": {"Cu 3d": 0.042, "V 3d": 0.39, "O 2p": 0.042}}, "ground_state": {"method": "r²SCAN+U", "program": "our DFT code", "energy_above_hull_meV_per_atom": 15, "magnetic_order": "ferromagnetic", "kind_of_order_is_decided_in_this_method": false}, "notes_on_the_results": {"notes": ["Within 1.5 eV of the Fermi level the density of states, per eV and atom and averaged over about 0.1 eV, is highest (1.68) at −1.30 eV. It stays above half of that from −1.48 to −1.07 eV. Within 1.5 eV of the Fermi level it is lowest (0.042) at +0.30 eV.", "The remaining notes are on the crystal's structure and ground state.", "The magnetic order is undecided, since the lowest states are too close to rank with confidence.", "The electrons with a U may settle in several states, and this is the lowest that a search found in this cell.", "The crystal comes out as a metal with its U, which suits insulators: a U favours moments, and an order of charges or orbitals that would open a gap can be missed."]}, "run_times": {"this_property": ["Our DFT code, r²SCAN+U single point with density of states (23 atoms, 200 k-points, 1,197-point k-mesh for the density of states, spin-polarised): 3.1 min on 16 vCPUs (AMD EPYC)."]}}